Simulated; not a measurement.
{"formula": "BeO", "space_group": "P6_3mc", "property": "the optical frequencies, with the atoms that move in each", "method": {"name": "lattice dynamics at Γ, starting from the crystal as relaxed in optB88-vdW", "program": "VASP 6.6.1", "run_in": "optB88-vdW", "as_run": ["VASP calculated the vibrations at Γ from displacements in optB88-vdW, for the relaxed crystal."], "in_general": "The harmonic frequencies at the zone centre of the primitive cell are calculated in the ground state's own method and magnetic order, for a metal or an insulator. They leave out the longitudinal shift, anharmonicity and the rest of the zone, so they can't show that a crystal is stable. Against 15 or more crystals' measurements, r²SCAN's and HSE06's highest frequency was typically 2 or 3% off, more if soft. Our DFT code gives the force constants, or VASP the forces on displaced atoms, from which our own scripts take them. The scripts impose the crystal's symmetry and the acoustic sum rule, and find the modes."}, "notes": ["VASP calculated the vibrations at Γ from displacements in optB88-vdW, for the relaxed crystal."], "values": {"lowest_optical_vibration_at_Γ_in_cm⁻¹": 331, "highest_vibration_at_Γ_without_the_longitudinal_shift_in_cm⁻¹": 878}, "structure": {"cell": {"a": 2.706, "c": 4.398}, "sites": [["Be", "2b", "1/3", "2/3", 0], ["O", "2b", "1/3", "2/3", 0.3775]], "relaxed_in": "optB88-vdW", "starting_structure": "a measured one from the Crystallography Open Database"}, "notes_on_the_results": {"notes": ["Optical vibrations at Γ in cm⁻¹, each with the element that has the largest share of its kinetic energy: 331 (×2, 67% O), 685 (×2, 67% Be), 686 (64% Be), 708 (95% O), 725 (×2, 64% Be), 878 (95% Be). In a polar crystal these are the transverse frequencies.", "Each element's frequency in cm⁻¹, if one of its atoms moved in every primitive cell, all in step, with the other atoms held, as a root mean square over sites and directions: Be 637 and O 503. That leaves out the forces between an atom and its own copies, the nearest 2.7 Å away, so an atom that moved alone could be far faster. The root mean square of all the frequencies at Γ, with the three acoustic ones as zero, is 574 cm⁻¹."]}, "run_times": {"this_calculation": ["VASP, optB88-vdW forces in one displaced cell for Γ phonons, 4 runs (4 atoms, 486 k-points): 15 to 24 s each on 16 vCPUs, summing to 79 s."]}}